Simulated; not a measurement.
{"formula": "SrCeO3", "space_group": "Pnma", "property": "elastic stiffness", "method": {"name": "r²SCAN, from the stresses under strains of about 1% with the atoms relaxed, at 0 K", "program": "dft", "known_error": "In our tests of r²SCAN on semiconductors and insulators without moments, the bulk modulus was typically 6% from the measured one (167 crystals), and the shear modulus 4%, mostly too high (57)."}, "notes": ["The constants are the independent ones, in Voigt's notation, with x along a and y in the plane of a and b.", "The first three moduli are a polycrystal's, as Hill's means of Reuss's and Voigt's bounds, and they give the sound speeds and the Debye temperature. The hydrostatic bulk modulus is a single crystal's, in the limit of zero pressure. The minimum conductivity is Cahill's estimate of what vibrations alone would carry in the same solid fully disordered, at high temperature, and isn't the crystal's.", "An elastically stable crystal can still have unstable vibrations.", "The remaining notes are on the crystal's structure and ground state.", "The gap in r²SCAN is typically 20 to 30% too narrow, by our tests."], "caution": "The crystal's structure or ground state is in some doubt; see the notes after the results.", "structure": {"cell": {"a": 6.172, "b": 8.599, "c": 6.008}, "sites": [["Sr", "4c", 0.0479, 0.25, 0.4864], ["Ce", "4a", 0, 0, 0], ["O", "4c", 0.4542, 0.25, 0.6083], ["O", "8d", 0.2015, 0.5585, 0.7009]], "relaxed_in": "r²SCAN", "starting_structure": "a calculated one from the Materials Project"}, "values": {"bulk_modulus_GPa": 123, "shear_modulus_GPa": 54.4, "young_modulus_GPa": 142, "poisson_ratio": 0.31, "elastically_stable": true, "elastic_constants_GPa": {"C11": 208, "C12": 79.2, "C13": 95.7, "C22": 191, "C23": 83.2, "C33": 193, "C44": 49.3, "C55": 54.4, "C66": 57.8}, "density_g_per_cm3": 5.74, "hydrostatic_bulk_modulus_GPa": 123, "bulk_modulus_bounds_GPa": [123, 123], "shear_modulus_bounds_GPa": [54.2, 54.6], "universal_anisotropy_index": 0.04, "bulk_over_shear_modulus": 2.26, "young_moduli_along_x_y_z_GPa": [152, 146, 136], "linear_compressibilities_along_x_y_z_per_TPa": [2.4, 3.09, 2.66], "longitudinal_sound_speed_km_per_s": 5.83, "transverse_sound_speed_km_per_s": 3.08, "mean_sound_speed_km_per_s": 3.44, "debye_temperature_K": 407, "minimum_lattice_thermal_conductivity_W_per_m_K": 1.1}, "measured": ["Measured: bulk modulus 110 GPa (GdFeO3-type perovskite, isothermal, from high-pressure compression).", "Measured: bulk modulus 110.1 GPa (orthorhombic perovskite (Pbnm), powder, equation of state).", "Measured: density 5.854 g/cm³ (perovskite, from unit-cell volume).", "Measured: density 5.81 g/cm³ (orthorhombic perovskite, 298 K, theoretical density from lattice parameters, X-ray diffraction)."], "ground_state": {"method": "r²SCAN", "program": "dft", "energy_above_hull_meV_per_atom": 21, "magnetic_order": "none"}, "notes_on_the_results": {"notes": ["The remaining notes are on the crystal's structure and ground state.", "Learned potentials relaxed some other structures of this formula and put them higher, and DFT didn't calculate them, so one may still be lower."]}, "run_times": {"this_property": ["r²SCAN relaxation in a fixed cell for the elastic constants (20 atoms, 72 k-points, 5 steps): 10 s on one H100 GPU.", "r²SCAN relaxation in a fixed cell for the elastic constants, 4 runs (20 atoms, 72 k-points): from 32 s (5 steps) to 44 s (7 steps) on 16 vCPUs (AMD EPYC), summing to 2.4 min.", "r²SCAN relaxation in a fixed cell for the elastic constants, 2 runs (20 atoms, 72 k-points): 80 s (4 steps) and 3.1 min (5 steps) on 4 vCPUs (Intel Xeon).", "Together these used 56 vCPU-minutes and 10 s of an H100."]}}